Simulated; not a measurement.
{"formula": "Ca6RuSb2", "space_group": "P-62m", "property": "Bader charges", "method": {"name": "r²SCAN+rVV10, with Bader's analysis of the density", "program": "our DFT code", "known_error": "In our tests on over 100 crystals, our DFT code's and VASP's mean charges of an element differed by 0.01 e in the median, and by about 0.3 e at most, in perchlorates, where our DFT code's match a calculation with all the electrons."}, "notes": ["Sites are numbered by element in the order of the structure's list, and are given only where an element's atoms differ by 0.05 e or more.", "A Bader charge is not an oxidation state: in a salt it's usually smaller, and in an alloy it also counts how the atoms share the space.", "Our own script averages the atoms' charges, and gives any maximum of the density on a bond between two like atoms of a non-metal or metalloid to those atoms.", "Electrons between the atoms, as in an electride, count as an atom's unless the density has a maximum there.", "The values leave out spin–orbit coupling.", "The remaining notes are on the crystal's structure and ground state.", "The magnetic orders were compared without spin–orbit coupling, which is strong on Ru, and can change which is lowest.", "r²SCAN+rVV10 can give a metal moments that are too large, or that the real one lacks, and can choose the wrong order."], "structure": {"cell": {"a": 8.199, "c": 4.437}, "sites": [["Ca", "3f", 0.4072, 0, 0], ["Ca", "3g", 0.7601, 0, 0.5], ["Ru", "1a", 0, 0, 0], ["Sb", "2d", "1/3", "2/3", 0.5]], "relaxed_in": "r²SCAN+rVV10", "starting_structure": "a calculated one from the Alexandria database"}, "values": {"mean_charges_e": {"Ca": 1.26, "Ru": -3.23, "Sb": -2.17}, "charges_of_unlike_sites_e": {"Ca1": 1.33, "Ca2": 1.19}, "mean_basin_volumes_Å3": {"Ca": 16.4, "Ru": 55.6, "Sb": 52.2}}, "ground_state": {"method": "r²SCAN+rVV10", "program": "our DFT code", "energy_above_hull_meV_per_atom": 79, "magnetic_order": "antiferromagnetic"}, "run_times": {"this_property": ["Our DFT code, r²SCAN+rVV10 single point with Bader charges (18 atoms, 6×6×6 k-mesh, spin-polarised): 2.1 min on 16 vCPUs (AMD EPYC)."]}}